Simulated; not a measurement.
{"formula": "Pd3Au2Sn", "space_group": "Cmmm", "property": "band gap", "method": {"name": "HSE06, without phonons or spin–orbit coupling", "program": "dft", "known_error": "In our tests HSE06 closed several narrow gaps, of up to 0.3 eV, and an optical one of 0.75 eV. A zero can also be false where the real crystal has a lower symmetry."}, "values": {"band_gap_eV": 0.0, "band_gap_with_spin_orbit_eV": null}, "structure": {"cell": {"a": 4.72, "b": 14.2, "c": 5.972}, "sites": [["Pd", "4k", 0, 0, 0.2516], ["Pd", "8n", 0, 0.3272, 0.2609], ["Au", "2b", 0.5, 0, 0], ["Au", "2c", 0.5, 0, 0.5], ["Au", "4i", 0, 0.1643, 0], ["Sn", "4j", 0, 0.1592, 0.5]], "relaxed_in": "r²SCAN", "starting_structure": "a calculated one from the Alexandria database"}, "ground_state": {"method": "r²SCAN", "program": "dft", "energy_above_hull_meV_per_atom": 32, "band_gap_eV": 0.0, "band_gap_with_spin_orbit_eV": 0.0, "magnetic_order": "none"}, "notes_on_the_results": {"notes": ["HSE06 with spin–orbit coupling wasn't run, since so plain a metal would have no gap with it either."]}, "run_times": {"this_property": ["HSE06 single point with band energies (12 atoms, 72 k-points, bands at 8 k-points): 78 s on 16 vCPUs (Intel Xeon)."]}}